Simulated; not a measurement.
{"formula": "Ca3RuC4", "space_group": "C2/m", "property": "plasma frequency and Fermi velocity", "method": {"name": "r²SCAN", "program": "The DFT code and BoltzTraP2 26.3.1", "known_error": "In our tests on 28 metals, its plasma frequencies missed the measured ones by 13% in the median and were mostly too high, most of all in the magnets Fe and FeSn, at 1.7 and 2.6 times the measured."}, "notes": ["BoltzTraP2 interpolated the bands from 1256 irreducible k-points. The sums over the Fermi surface are at 300 K, without spin–orbit coupling. The plasma frequency is Drude's, unscreened. All electrons are taken to have one mean free path λ, which isn't calculated. Correlations that make electrons heavier are left out."], "caution": "Some of these results are doubtful; see the notes after them.", "values": {"plasma_frequency_eV": 0.59, "rms_fermi_velocity_1e5_m_per_s": 2.19, "resistivity_times_mean_free_path_1e-16_ohm_m2": 323, "lowest_plasma_frequency_eV": 0.58, "highest_plasma_frequency_eV": 0.6, "resistivity_times_mean_free_path_along_best_axis_1e-16_ohm_m2": 301, "resistivity_times_mean_free_path_along_worst_axis_1e-16_ohm_m2": 363}, "structure": {"cell": {"a": 15.507, "b": 3.565, "c": 4.746, "beta": 104.17}, "sites": [["Ca", "2a", 0, 0, 0], ["Ca", "4i", 0.1685, 0, 0.7143], ["Ru", "2d", 0, 0.5, 0.5], ["C", "4i", 0.338, 0, 0.8326], ["C", "4i", 0.3968, 0, 0.6825]], "relaxed_in": "r²SCAN", "starting_structure": "a calculated one from the Open Quantum Materials Database"}, "ground_state": {"method": "r²SCAN", "program": "dft", "energy_above_hull_meV_per_atom": 65, "magnetic_order": "none"}, "notes_on_the_results": {"notes": ["The plasma frequency is 0.58 eV at 34° from the normal to the ab plane and 0.60 across that direction, with a root mean square of 0.59. On their own k-mesh, these sums have 0.045 states per eV and atom at the Fermi level.", "The resistivity times λ is 301 × 10⁻¹⁶ Ω m² along b, 311 at 4° from the normal to the bc plane and 363 at 4° from c, with a harmonic mean of 323.", "In this method it has few carriers, whose number rests on a slight overlap of the bands, so these figures are only rough.", "The remaining notes are on the crystal's structure and ground state.", "The ground state's bands, in r²SCAN, touch or overlap only slightly, and that functional can close a real gap."]}, "run_times": {"this_property": ["r²SCAN single point with band energies, 5 runs (8 atoms, 405 k-points): from 9 s (bands at 184 k-points) to 27 s (bands at 494 k-points) on 16 vCPUs (AMD EPYC), summing to 87 s.", "BoltzTraP2, band interpolation and Boltzmann transport, 3 runs (8 atoms, 2 bands): from 3 s (184 irreducible k-points) to 8 s (1,256 irreducible k-points) on 4 vCPUs (AMD EPYC), summing to 14 s.", "Together these used 24 vCPU-minutes."]}}